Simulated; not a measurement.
{"formula": "Ba4UPu3O12", "space_group": "C2/m", "property": "magnetic ground state among collinear orders", "method": {"name": "r²SCAN", "program": "dft", "known_error": "On compounds of Ce, Yb and the actinides in our tests, it told rightly whether a magnet has a net moment or is an antiferromagnet in 29 of 41, and gave moments to 30 of 43 that have no magnetic order."}, "notes": ["The moments are spins alone, and a site's is that within a sphere whose radius is about 0.4 of its atom's shortest bond.", "A label such as Pu2 counts that element's sites, in the structure's order.", "The values with spin–orbit coupling rest on a further run, with no atom moved and the spins started along c. All the others leave it out. A small change in an actinide's spin doesn't show that the coupling matters little.", "A partly filled 5f shell has several states in r²SCAN, and a calculation can end in one that is up to 0.1 eV per atom above the lowest, with another gap and another ranking of the magnetic orders. An order of the 5f electrons can distort a crystal far more here than it really does: in our tests it strained a cubic one by 3.5%.", "The moments on uranium and plutonium are the spins alone, without the orbital moment, which opposes the spin and is usually as large or larger. The real moments on uranium and plutonium, and their order, may be quite different, or they may vanish.", "r²SCAN can give a metal moments that are too large, or that the real one lacks, and can choose the wrong order."], "caution": "Some of these results are doubtful; see the notes after them.", "values": {"magnetic_order": "antiferromagnetic", "kind_of_order_is_decided_in_this_method": false, "net_moment_μB_per_formula_unit": 0.0, "site_moments_μB": {"U": [0.87, -0.87], "Pu2": [3.77, -3.77], "Pu1": [3.9, -3.9], "O3": [0.06, -0.06], "O2": [0.04, -0.04]}, "with_spin_orbit": {"sizes_of_spin_moments_μB": {"U": 0.82, "Pu": {"from": 3.58, "to": 3.73}}}, "without_it_on_the_same_k_points": {"sizes_of_spin_moments_μB": {"U": 0.87, "Pu": {"from": 3.77, "to": 3.89}}}, "list_of_orders": [{"order": "parallel spins", "energy_meV_per_magnetic_atom": 0}, {"order": "Pu opposed to U (spins opposed in all of the Pu–U pairs at 4.42 Å, none of the Pu–Pu pairs at 4.42 Å and all of the Pu–U pairs at 6.23 Å)", "energy_meV_per_magnetic_atom": 0.9}, {"order": "spins opposed in 1/3 of the Pu–U pairs at 4.42 Å, 1/3 of the Pu–Pu pairs at 4.42 Å and 2/3 of the Pu–U pairs at 6.23 Å", "energy_meV_per_magnetic_atom": 2.3}, {"order": "the ground state's order (spins opposed in 2/3 of the Pu–U pairs at 4.42 Å, 1/3 of the Pu–Pu pairs at 4.42 Å and 1/3 of the Pu–U pairs at 6.23 Å)", "energy_meV_per_magnetic_atom": 3.5}, {"order": "spins opposed in all of the Pu–U pairs at 4.42 Å, all of the Pu–Pu pairs at 4.42 Å and none of the Pu–U pairs at 6.23 Å", "energy_meV_per_magnetic_atom": 46}]}, "structure": {"cell": {"a": 8.743, "b": 12.474, "c": 7.607, "beta": 124.57}, "sites": [["Ba", "2a", 0, 0, 0], ["Ba", "2b", 0, 0.5, 0], ["Ba", "4f", 0.25, 0.25, 0.5], ["U", "2c", 0, 0, 0.5], ["Pu", "2d", 0, 0.5, 0.5], ["Pu", "4e", 0.25, 0.25, 0], ["O", "4g", 0, 0.2144, 0], ["O", "4i", 0.2056, 0, 0.4294], ["O", "8j", 0.0855, 0.3729, 0.7485], ["O", "8j", 0.1544, 0.1223, 0.7382]], "relaxed_in": "r²SCAN", "starting_structure": "a calculated one from the Alexandria database"}, "ground_state": {"method": "r²SCAN", "program": "dft", "energy_above_hull_meV_per_atom": 14}, "notes_on_the_results": {"notes": ["By their coarse meshes of k-points, the list's energies can be several meV off.", "The crystal's relaxation began in space group Im-3m with 20 atoms in the primitive cell, and didn't keep that symmetry.", "The magnetic order is undecided, since the states that were compared may fill their orbitals differently. The values are for the one that ends lowest. Spins are opposed in all of the Pu2–Pu2 pairs at 4.37 Å and in none of the Pu1–Pu2 pairs at 4.42 Å. The pairs that O bridges at over 140° are Pu–O–Pu at 4.37 Å (157°) and 4.42 Å (163°), 1/3 opposed; and Pu–O–U at 4.37 Å (157°) and 4.42 Å (164°), 2/3 opposed.", "This is the lowest state found from 28 collinear starts. The list's distances and energies, per U or Pu atom, are from rougher runs with fewer k-points, on one structure from earlier in the search, far from the final one. With the two compared states relaxed and with the full k-points, this state lies 114 meV per U or Pu atom below parallel spins. The list leaves out further states, from +7.9 up.", "This order ends lower than in the list, after a relaxation that strains the crystal by up to 1.2% and shifts atoms by up to 0.44 Å.", "The starting structure's symmetry leaves electrons in a partly filled degenerate level, so strains that split it were tried too, and led to this state. Parallel spins weren't found with it split alike, so the difference between the two isn't a coupling of spins alone.", "Spin–orbit coupling, which the search of orders leaves out, splits an f shell's levels by itself, so the real crystal may gain nothing by distorting.", "The ground state's Fermi level lies about 0.2 eV above a gap of about 0.6 eV, with 2 electrons between them for every 40 atoms. r²SCAN puts the filled 5f levels of uranium and plutonium too high and the empty ones too low, which can close a gap. Such salts are usually insulators, so the real crystal may well have a gap."]}}